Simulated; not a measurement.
{"what": "The passage of one Ca atom through graphene with a six-atom hole (one ring) whose 6 rim atoms each carry one H.", "series": ["Metals through graphene with a six-atom hole (one ring) whose 6 rim atoms each carry one H (the metal changes)", "Ca through openings in graphene (the opening changes)", "Ca through sheets with a six-atom hole (one ring) whose 6 rim atoms each carry one H (the sheet changes)"], "method": "Plane-wave PAW DFT in our DFT code, with a smooth cutoff about 510 eV, Gaussian smearing of 0.05 eV, a dipole correction and a search for lower electronic states at each minimum and top. Structures, and every value that names no other method, are from r²SCAN+rVV10 on a shifted 2×2 k-mesh, at its own lattice constant. The values of HSE06+rVV10, rev-vdW-DF2, RPBE are single points at those structures, and not their own minima or saddles. HSE06's rVV10 has our DFT code's own fitted damping. RPBE has no dispersion. Each value under energies includes the change that r²SCAN+rVV10 gave on a shifted 4×4 k-mesh. The periodic cell is neutral, with one guest, and the sheet free-standing, with no substrate, metal film or field. Energies are static, with no zero-point or thermal terms, and with collinear spin and no spin–orbit coupling.", "search": "The learned potential PET-MAD-S 1.6 proposed the structures: it dropped the atom on up to ten spots of each face (or of one, where they're alike) and put it at 16 random places in the sheet, all within 3.4 Å of the defect's middle, and relaxed 15 ways through, of which 1 had its minima relaxed in DFT. The minima and tops given here were then relaxed in r²SCAN+rVV10, with every atom free and the cell fixed, the tops by a climbing elastic band. The atom was also dropped into the widest channel in r²SCAN+rVV10 itself. The path is the lowest over all those hops, which may be joined through copies by symmetry. Hops that looked far lower than the highest weren't climbed. No path was tried on which the atom stays behind in place of one of the sheet's, so a lower route may exist. The landings and the path were chosen on the coarser k-mesh. In choosing the deepest minimum, one more within 0.15 eV of the lowest was also compared on the finer one.", "lab_check": "The barriers are unchecked, as we found no measured one for a metal's passage through a known opening. Against related measurements, mostly on supported sheets or bulk crystals, r²SCAN+rVV10 missed two of our marks. Taking a top under the free atom's energy plus 0.3 eV as passable, it gave 4 of 5 reported outcomes (3 of them inferred with DFT's help), but not the only one that was blocked, Au at bilayer silica. For K on graphene it gave a binding 46% (0.46 eV) stronger, and a height just over 7% lower, than those on graphite, against marks of 25% and 7%. It met our marks on 6 bond lengths in graphene's holes (1.2% off on average; 4 are EXAFS fits of N-doped carbon powders) and on adatoms' sites and magnetism (5 of 6 right, but not Co's site).", "known_errors": "The search can miss a lower path or minimum. A second one, with other random starts and twice the effort, moved 5 of 58 random cases' barriers by over 0.1 eV: one down by 0.4 eV (53%), and four up by 8 to 14%. Another learned potential led DFT to a barrier over 0.1 eV lower in 2 of 27 (by 4 to 5%), and to such a deeper minimum in 1 of 28 (by 7% of its binding). Cells about twice as large moved 10 barriers by 0.05 eV on average (1.5% of their mean, but 45% of the smallest), and their binding energies by up to 7%, though the cases that depend most on the k-mesh weren't among them. In 4 cases VASP, on the same structures, differed by up to 0.02 eV in the barrier (at most 8%) and up to 0.13 eV in the binding energy (29% of that one).", "definitions": "A minimum counts if the guest has pulled none of the sheet's atoms from its place and lies within 4.2 Å of the defect's axis, or else only where no other was found. A landing is the lowest such one that an atom dropped from that side relaxed into, which can lie within the sheet, or at which the proposed paths stopped at over 0.5 Å from the middle on that side, if the way from there has the same top. A barrier is the path's top over that landing, so it leaves out the energy to get away again afterwards. The binding energy is the free atom's and the empty sheet's, less that of the deepest minimum that counts, which needn't lie on the path. A height is over the sheet's middle plane, as that lies about the atom. The solid metal is fcc Ca.", "empty_sheet": {"cell": "C66H6", "unstrained_lattice_constant_A": 2.455, "faces_are_alike": true, "widest_straight_channel_radius_to_the_nuclei_A": 1.82, "buckling_A": 0.02, "cell_moment_muB": {"r²SCAN+rVV10": 0.0, "HSE06+rVV10": 0.0, "rev-vdW-DF2": 0.0, "RPBE": 0.0}, "work_function_of_the_upper_face_eV": 4.26, "about": "This is the lowest form that was found from starts near the plain cut. One whose atoms have hopped to other sites could be lower.", "largest_move_as_the_opening_relaxed_A": 0.13}, "free_atom_moment_muB": {"r²SCAN+rVV10": 0.0, "HSE06+rVV10": 0.0, "rev-vdW-DF2": 0.0, "RPBE": 0.0}, "energies": {"barrier_from_above_eV": {"r²SCAN+rVV10": 1.43, "HSE06+rVV10": 1.71, "rev-vdW-DF2": 1.51, "RPBE": 1.43}, "binding_energy_eV": {"r²SCAN+rVV10": 1.23, "HSE06+rVV10": 0.92, "rev-vdW-DF2": 1.06, "RPBE": 0.55}, "top_over_the_free_atom_eV": {"r²SCAN+rVV10": 0.2, "HSE06+rVV10": 0.79, "rev-vdW-DF2": 0.46, "RPBE": 0.89}, "deepest_minimum_over_the_solid_metal_eV": {"r²SCAN+rVV10": 1.0}, "top_over_the_solid_metal_eV": {"r²SCAN+rVV10": 2.44}, "deepest_minimum_over_an_adatom_on_the_perfect_sheet_eV": {"r²SCAN+rVV10": -0.04, "HSE06+rVV10": -0.02, "rev-vdW-DF2": -0.14, "RPBE": -0.19}, "top_over_an_adatom_on_the_perfect_sheet_eV": {"r²SCAN+rVV10": 1.39, "HSE06+rVV10": 1.69, "rev-vdW-DF2": 1.37, "RPBE": 1.24}}, "agreement": {"barrier_from_above": "The 4 functionals span 0.28 eV (20% of r²SCAN+rVV10's value), and agree on the sign.", "binding_energy": "The 4 functionals span 0.68 eV (55% of r²SCAN+rVV10's value), and agree on the sign.", "top_over_the_free_atom": "The 4 functionals span 0.69 eV (345% of r²SCAN+rVV10's value), and agree on the sign."}, "rates": {"about": "log₁₀ of the passages a second of an atom at the upper landing, by Arrhenius's law with an assumed, and not calculated, attempt frequency of 10¹³ per second. It leaves out getting away on the far side, and the atom's leaving by easier ways.", "at_100_C": {"r²SCAN+rVV10": -6.3, "HSE06+rVV10": -10.1, "rev-vdW-DF2": -7.4, "RPBE": -6.3, "spread_in_decades": 3.8}, "at_400_C": {"r²SCAN+rVV10": 2.3, "HSE06+rVV10": 0.2, "rev-vdW-DF2": 1.7, "RPBE": 2.3, "spread_in_decades": 2.1}}, "landing_from_above": {"height_A": 2.13, "nearest_neighbours_A": {"C": [2.46, 2.47, 2.6, 2.61]}, "guest_hirshfeld_moment_muB": 0.41, "guest_bader_charge_e": 1.07, "largest_move_of_a_sheet_atom_A": 0.58, "cell_moment_muB": {"r²SCAN+rVV10": 0.0, "HSE06+rVV10": 0.0, "rev-vdW-DF2": 0.0, "RPBE": 0.0}, "work_function_of_the_upper_face_eV": 3.32}, "top_of_the_path": {"height_A": 0.0, "nearest_neighbours_A": {"H": [2.21, 2.21], "C": [2.43, 2.43]}, "guest_hirshfeld_moment_muB": 0.0, "guest_bader_charge_e": 1.47, "largest_move_of_a_sheet_atom_A": 1.39, "cell_moment_muB": {"r²SCAN+rVV10": 0.0, "HSE06+rVV10": 0.0, "rev-vdW-DF2": 0.0, "RPBE": 0.0}, "work_function_of_the_upper_face_eV": 3.69, "energy_of_bending_the_sheet_alone_eV": 2.36}, "path": {"about": "From above to below, in r²SCAN+rVV10, without the finer mesh. Energies count from the landing from above, and the images' include the smearing's entropy.", "steps": [{"minimum_eV": 0.0, "height_A": 2.13, "nearest_neighbours_A": {"C": [2.46, 2.47, 2.6, 2.61]}}, {"hop": "climbed", "top_eV": 1.44, "images_height_A": [2.13, 2.22, 2.04, 1.18, 1.05, 0.0, -1.01, -1.67, -2.14], "images_eV": [0.0, 0.08, 0.1, 0.78, 1.18, 1.44, 1.17, 0.45, 0.03], "images_cell_moment_muB": [0.0, 1.0, 0.0, 0.0, 0.0, 0.0, 0.0, 0.0, 0.0]}, {"minimum_eV": 0.0, "height_A": -2.13, "nearest_neighbours_A": {"C": [2.46, 2.47, 2.6, 2.61]}}], "crosses_this_far_from_the_axis_A": 0.5}, "structures": {"about": "Cartesian positions in Å, from r²SCAN+rVV10, of the guest and of 24 of the sheet's atoms about its way.", "cell": [[14.728, 0.0, 0.0], [-7.364, 12.755, 0.0], [0.0, 0.0, 14.0]], "empty": ["C -1.22 3.55 0.00", "C 0.00 2.89 -0.01", "C 2.47 -2.83 0.00", "C 2.51 -1.45 0.00", "C 2.51 1.45 -0.01", "C 3.69 0.72 0.00", "C 1.22 3.55 -0.01", "C 2.47 2.83 -0.01", "C 3.69 -0.72 0.00", "C -3.69 0.72 0.00", "C -2.47 -2.83 0.01", "C -1.22 -3.55 0.01", "C -3.69 -0.72 0.00", "C -2.51 -1.45 0.01", "C -2.50 1.45 0.00", "C -2.47 2.83 0.00", "C 0.00 -2.89 0.01", "C 1.22 -3.55 0.00", "H -1.57 -0.91 0.01", "H -1.57 0.91 0.00", "H 0.00 1.82 -0.01", "H 1.57 0.91 -0.01", "H 1.57 -0.91 0.00", "H 0.00 -1.82 0.01"], "landing_from_above": ["Ca -1.51 -2.56 1.87", "C -1.22 3.55 0.12", "C 0.00 2.89 0.19", "C 2.47 -2.84 -0.02", "C 2.50 -1.45 0.05", "C 2.51 1.45 0.23", "C 3.68 0.72 0.16", "C 1.22 3.55 0.18", "C 2.47 2.83 0.19", "C 3.68 -0.72 0.11", "C -3.69 0.72 -0.07", "C -2.47 -2.85 -0.38", "C -1.23 -3.56 -0.37", "C -3.69 -0.71 -0.15", "C -2.48 -1.43 -0.26", "C -2.50 1.45 -0.01", "C -2.47 2.83 0.06", "C 0.00 -2.86 -0.23", "C 1.23 -3.55 -0.11", "H -1.60 -0.89 -0.57", "H -1.57 0.90 -0.03", "H 0.00 1.82 0.24", "H 1.58 0.91 0.29", "H 1.57 -0.91 0.05", "H 0.03 -1.83 -0.53"], "top_of_the_path": ["Ca -0.25 -0.44 0.00", "C -1.22 3.57 -0.35", "C 0.01 2.92 -0.31", "C 2.48 -2.86 0.47", "C 2.55 -1.46 0.64", "C 2.52 1.47 0.31", "C 3.70 0.73 0.35", "C 1.23 3.56 -0.09", "C 2.47 2.84 0.09", "C 3.70 -0.72 0.45", "C -3.71 0.72 -0.47", "C -2.45 -2.85 -0.11", "C -1.25 -3.55 0.11", "C -3.69 -0.71 -0.38", "C -2.44 -1.43 -0.40", "C -2.54 1.47 -0.64", "C -2.47 2.85 -0.45", "C -0.02 -2.83 0.40", "C 1.23 -3.55 0.38", "H -1.84 -1.23 -1.32", "H -1.67 0.98 -1.06", "H 0.05 1.85 -0.50", "H 1.58 0.97 0.51", "H 1.69 -0.95 1.07", "H -0.14 -2.21 1.32"]}, "run_times": ["relaxation with r²SCAN+rVV10 in our DFT code (2 atoms): 4 s on 8 vCPUs (AMD EPYC).", "starting structures, relaxed by the learned potential PET-MAD-S 1.6 (72 atoms): 65 s on 4 vCPUs (AMD EPYC).", "r²SCAN+rVV10 relaxations in our DFT code, with searches for lower electronic states, 11 runs (72 to 73 atoms): 57 to 561 s each on 16 vCPUs (AMD EPYC).", "a search for resting places and paths, by the learned potential PET-MAD-S 1.6 (73 atoms): 1,266 s on 8 vCPUs (Intel Xeon).", "r²SCAN+rVV10 climbing elastic band in our DFT code, with a search for lower electronic states at its top (73 atoms): 2,022 s on 16 vCPUs (AMD EPYC).", "single points in our DFT code, with searches for lower electronic states, by r²SCAN+rVV10, rev-vdW-DF2, RPBE, 5 runs (1 to 73 atoms): 54 to 487 s each on 16 vCPUs (AMD EPYC, Intel Xeon 6975P-C).", "HSE06+rVV10 single point in our DFT code, started from r²SCAN+rVV10's, with searches for lower electronic states, 4 runs (1 to 73 atoms): 23 to 26 s each on one H200.", "single points in our DFT code, with searches for lower electronic states, by r²SCAN+rVV10 (72 atoms): 106 s on 16 vCPUs (AMD EPYC).", "r²SCAN+rVV10 relaxation of the solid metal in our DFT code (1 atoms): 44 s on 8 vCPUs (AMD EPYC)."]}